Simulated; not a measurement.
{"property": "binding energies and charge levels of a defect pair", "host": "hafnon, HfSiO₄", "formula": "HfSiO4", "space_group": "I4_1/amd", "defect": "Y on a site of Hf next to an interstitial H", "symbol": "Y_Hf–H_i", "method": "The defects' values and the gaps are calculated by DFT, and not measured. The main ones are the hybrid HSE06's, with PBE0's and r²SCAN's beside them where those were obtained. The program is the DFT code, a plane-wave PAW code, at 420 eV, with one mean-value k-point in each supercell. In every functional the cell is held at r²SCAN's lattice, and the host's sites and the distances between them are r²SCAN's. At each charge r²SCAN relaxed many starts in the small cell (sites, bonds made or broken, spins and random moves), and the best of those in the main cell. HSE06 then relaxed the best few at the charges that might be stable, with further starts where a carrier might settle on one atom. PBE0, whose gap is wider, relaxed HSE06's lowest states again. Charged cells have Kumagai and Oba's correction (Phys. Rev. B 89, 195205), by our own code, with the static permittivity. Band edges are the perfect crystal's in the same functional, a hybrid's from a coarse mesh plus r²SCAN's change to a fine one, and they aren't shifted to the measured gap. As a check of the size, r²SCAN's lowest structures were relaxed again in the large cell. There is no spin–orbit coupling, dispersion term or vibrational energy. Each run's spin is collinear and fixed. Open shells with no net spin were tried only on dangling bonds in a covalent crystal, or where some moments had turned over by themselves. Holes on separate anions were mostly tried only with parallel spins, so their net spin is undecided.", "known_error": "Against 60 measured levels of pairs, most of them in Si and none a deep one in an oxide, this method's HSE06 missed by 0.09 eV on average and by at most 0.42, so close levels or spins may be in the wrong order, and 14 of the 60 came out metastable or at or beyond a band's edge. Against 18 measured binding energies HSE06 missed by 0.21 eV on average and by at most 0.74, nearly always binding too strongly. Other functionals' values weren't checked against measurements. Levels in wide-gap oxides and nitrides are probably less sure, since they move with the share of exact exchange. The large cell moved about 95% of r²SCAN's levels and bindings by 0.09 eV or less, though it tends to move a layered host's further. Searching 61 defects again, with three times the random moves, found a lower state in HSE06 for 5 of them, by 0.2 to 0.5 eV, and at 7 of 183 stable charges.", "definitions": "The two parts are nearest neighbours of their kinds of site, and an interstitial lies beside its partner or on an atom beside it. A binding energy is the separate parts' energy less the pair's, so it's positive where they attract. At a fixed charge the parts share it in the cheapest way that their counted states allow, which may leave a hole (h⁺) or an electron (e⁻) to the crystal. At a given Fermi level each has its own stable charge, and electrons come and go at that level. A neutral defect is the lowest of its neutral state and its charged ones with their carriers given to the crystal, at the band's edge or self-trapped. Each charge has the lowest sites, shape and spin that were found for it, so a level may join states on unlike sites. Levels are thermodynamic. Stable charges, structures and unlabelled values are HSE06's. A level at or just beyond an edge is of a localised state, and may lie inside the real gap, above all where HSE06's is too narrow. Another functional's values are for the same charges, from its own valence band, and may lie outside its own gap. They're left out where no such state was obtained in it, or its lowest isn't counted. A state isn't counted if a carrier has over 30% of its weight spread on the far half of the atoms, so shallow, hydrogen-like levels are missing, and such a donor or acceptor shows as charged across the gap. Nor is one in which the host breaks down at an extreme charge, by joining its anions with more holes than the parts bring or by further atoms leaving their sites, though most that have a milder charge's shape do count, as do most pairs with v_O at +2. Such states weren't searched in full. A state's energy is its cell's less the perfect cell's, with its electrons exchanged at the valence band's top and no reservoir for its atoms. Its nearest atoms are in Å from its middle. An atom's moment is the spin in its share of the cell, which can be a neighbour's dangling bond's. A small v is a vacancy.", "notes_with_values_in_HSE06_unless_they_name_another_method": ["Some of these results are doubtful; see the notes after them."], "band_gap_eV": {"HSE06": 7.24, "PBE0": 8.02, "r2SCAN": 6.0}, "binding_energies": {"at_fixed_charge": [{"reaction": "Y_Hf(0) + H_i(+1) → Y_Hf–H_i(+1)", "binding_eV": {"HSE06": 0.23, "PBE0": 0.23}}, {"reaction": "Y_Hf(-1) + H_i(+1) → Y_Hf–H_i(0)", "binding_eV": {"HSE06": 0.5, "PBE0": 0.5, "r2SCAN": 0.49, "r2SCAN_in_the_large_cell": 0.5}}, {"reaction": "Y_Hf(-1) + H_i(-1) → Y_Hf–H_i(-2)", "binding_eV": {"HSE06": -0.26, "PBE0": -0.26, "r2SCAN": -0.25, "r2SCAN_in_the_large_cell": -0.25}}], "by_fermi_level_in_HSE06": [{"fermi_level": "the valence band's top", "reaction": "Y_Hf(0) + H_i(+1) → Y_Hf–H_i(+1)", "binding_eV": {"HSE06": 0.23}}, {"fermi_level": "mid-gap", "reaction": "Y_Hf(-1) + H_i(+1) → Y_Hf–H_i(0)", "binding_eV": {"HSE06": 0.5}}, {"fermi_level": "the conduction band's bottom", "reaction": "Y_Hf(-1) + H_i(-1) → Y_Hf–H_i(-2)", "binding_eV": {"HSE06": -0.26}}], "between_neutral_defects_in_HSE06": {"binding_eV": {"HSE06": 6.29}, "with_their_carriers_in_the_crystal": []}}, "stable_charges_in_HSE06": [1, 0, -2], "charge_transition_levels": [{"transition": "(+1/0)", "above_valence_band_eV": {"HSE06": 0.03, "PBE0": 0.41}, "below_conduction_band_in_HSE06_eV": 7.21}, {"transition": "(0/-2)", "above_valence_band_eV": {"HSE06": 5.12, "PBE0": 5.52, "r2SCAN": 4.23, "r2SCAN_in_the_large_cell": 4.23}, "below_conduction_band_in_HSE06_eV": 2.12}], "levels_of_metastable_charges_between": [{"transition": "(0/-1)", "above_valence_band_eV": {"HSE06": 6.49, "r2SCAN": 5.48}, "below_conduction_band_in_HSE06_eV": 0.75}, {"transition": "(-1/-2)", "above_valence_band_eV": {"HSE06": 3.76, "r2SCAN": 2.97}, "below_conduction_band_in_HSE06_eV": 3.48}], "parts_alone": {"Y_Hf": {"stable_charges_in_HSE06": [0, -1], "charge_transition_levels": [{"transition": "(0/-1)", "above_valence_band_eV": {"HSE06": 0.31, "PBE0": 0.68}, "below_conduction_band_in_HSE06_eV": 6.93}]}, "H_i": {"stable_charges_in_HSE06": [1, -1], "charge_transition_levels": [{"transition": "(+1/-1)", "above_valence_band_eV": {"HSE06": 4.74, "PBE0": 5.14, "r2SCAN": 3.86, "r2SCAN_in_the_large_cell": 3.86}, "below_conduction_band_in_HSE06_eV": 2.5}], "levels_of_metastable_charges_between": [{"transition": "(+1/0)", "above_valence_band_eV": {"HSE06": 6.1, "r2SCAN": 5.11}, "below_conduction_band_in_HSE06_eV": 1.14}, {"transition": "(0/-1)", "above_valence_band_eV": {"HSE06": 3.39, "r2SCAN": 2.61}, "below_conduction_band_in_HSE06_eV": 3.86}]}}, "states": [{"method": "HSE06", "charge": 2, "stable_for_fermi_levels_eV": null, "net_spin_μB": 2, "structure": "One H lies between the sites, with 1 O at 0.99 Å. One Y lies on an 8-fold site of Hf, with 8 O at 2.15 to 2.57 Å and 1 H at 2.61 Å. Those two atoms are 2.61 Å apart. Its largest moments, in μB, are 0.67 on O, 0.55 on O and 0.31 on O.", "energy_eV": {"HSE06": 11855.598}, "of_which_Kumagai_Oba_correction_eV": 0.387}, {"method": "HSE06", "charge": 1, "stable_for_fermi_levels_eV": [0.0, 0.03], "net_spin_μB": 1, "structure": "One H lies between the sites, with 1 O at 0.99 Å. One Y lies on an 8-fold site of Hf, with 8 O at 2.14 to 2.63 Å and 1 H at 2.62 Å. Those two atoms are 2.62 Å apart. Its largest moments, in μB, are 0.58 on O and 0.28 on O.", "energy_eV": {"HSE06": 11855.319}, "of_which_Kumagai_Oba_correction_eV": 0.064, "nearest_atoms": ["H -1.05 0.70 0.35", "Y 1.05 -0.70 -0.35", "O -1.16 -0.28 0.32", "O -1.18 2.52 0.78", "O 3.14 -0.63 0.11", "O 0.91 -2.84 -0.67", "Si -2.51 -0.60 1.29", "O 0.89 1.53 -0.62", "O 2.19 -0.65 -2.30", "O -2.41 1.44 -1.37", "O 0.90 -1.83 1.69", "O -0.34 -0.63 -2.24", "Si -2.41 2.66 -0.29", "O -2.50 0.59 2.36", "O 1.06 0.70 1.89", "O -3.58 -0.66 0.11", "Hf -2.41 -0.63 -1.86", "Si 0.91 -0.64 -3.29", "O 2.08 2.54 3.10"]}, {"method": "HSE06", "charge": 0, "stable_for_fermi_levels_eV": [0.03, 5.12], "net_spin_μB": 0, "structure": "One H lies between the sites, with 1 O at 0.98 Å. One Y lies on an 8-fold site of Hf, with 8 O at 2.15 to 2.39 Å and 1 H at 2.54 Å. Those two atoms are 2.54 Å apart.", "energy_eV": {"HSE06": 11855.353}, "of_which_Kumagai_Oba_correction_eV": 0, "nearest_atoms": ["H -1.04 0.65 0.32", "Y 1.04 -0.65 -0.32", "O -1.23 -0.31 0.22", "O -1.18 2.54 0.75", "O 3.15 -0.62 0.07", "Si -2.53 -0.59 1.25", "O 0.90 -2.81 -0.70", "O 0.90 1.54 -0.70", "O 2.19 -0.63 -2.33", "O -2.41 1.46 -1.41", "O 0.91 -1.87 1.68", "O 0.93 0.64 1.68", "O -0.34 -0.61 -2.28", "O -2.49 0.61 2.31", "Si -2.40 2.68 -0.32", "Hf -2.40 -0.60 -1.89", "O -3.62 -0.65 0.08", "Hf 0.94 2.68 1.18"]}, {"method": "HSE06", "charge": -1, "stable_for_fermi_levels_eV": null, "net_spin_μB": 1, "structure": "One H lies between the sites, with 2 Si at 1.87 to 1.97 Å and 4 O at 1.90 to 2.11 Å. One Y lies on an 8-fold site of Hf, with 8 O at 2.22 to 2.41 Å and 1 H at 2.71 Å. Those two atoms are 2.71 Å apart. Its largest moments, in μB, are 0.59 on H and 0.14 on O.", "energy_eV": {"HSE06": 11861.838}, "of_which_Kumagai_Oba_correction_eV": 0.181}, {"method": "HSE06", "charge": -2, "stable_for_fermi_levels_eV": [5.12, 7.24], "net_spin_μB": 0, "structure": "One H lies between the sites, with 2 Si at 1.61 to 1.68 Å. One Y lies on an 8-fold site of Hf, with 8 O at 2.21 to 2.41 Å and 1 H at 2.72 Å. Those two atoms are 2.72 Å apart.", "energy_eV": {"HSE06": 11865.6}, "of_which_Kumagai_Oba_correction_eV": 0.617, "nearest_atoms": ["H -0.01 -0.81 1.10", "Y 0.01 0.81 -1.10", "Si 0.01 0.61 1.86", "Si 0.01 -2.36 0.45", "O 0.02 -1.39 -0.87", "O 0.01 -0.43 3.15", "O -1.30 0.96 0.92", "O 1.31 0.95 0.92", "O -1.23 -2.61 1.52", "O 0.01 3.00 -0.73", "O 2.19 0.80 -1.49", "O -2.18 0.80 -1.49", "O 1.24 -2.60 1.52", "O 0.01 2.06 -3.11", "O 0.01 -0.46 -3.14", "Hf 0.01 -2.51 3.42"], "next_state_found": {"method": "HSE06", "higher_by_eV": {"HSE06": 0.28}, "net_spin_μB": 0, "structure": "One H lies between the sites, with 2 Si at 1.54 to 1.68 Å. One Y lies on an 8-fold site of Hf, with 8 O at 2.22 to 2.38 Å. Those two atoms are 4.16 Å apart."}}, {"method": "HSE06", "charge": -3, "stable_for_fermi_levels_eV": null, "net_spin_μB": 1, "structure": "One Y lies on an 8-fold site of Hf, with 8 O at 2.21 to 2.41 Å and 1 H at 2.72 Å. One H lies between the sites, with 2 Si at 1.60 to 1.69 Å. Those two atoms are 2.72 Å apart. Its largest moments, in μB, are 0.63 on Hf.", "energy_eV": {"HSE06": 11873.202}, "of_which_Kumagai_Oba_correction_eV": 1.241}, {"method": "HSE06", "charge": -4, "stable_for_fermi_levels_eV": null, "net_spin_μB": 0, "structure": "One Y lies on an 8-fold site of Hf, with 1 H at 2.21 Å, 8 O at 2.23 to 2.56 Å and 1 Si at 2.78 Å. One H lies between the sites, with 1 Si at 1.48 Å. Those two atoms are 2.21 Å apart. Of the host's other atoms, these have drawn together: Si–Si from 3.61 to 2.29 Å. Of the host's other atoms, these have drawn apart: Si–O from 1.62 to 2.66 Å.", "energy_eV": {"HSE06": 11880.424}, "of_which_Kumagai_Oba_correction_eV": 2.124}, {"method": "HSE06", "charge": -6, "stable_for_fermi_levels_eV": null, "net_spin_μB": 0, "structure": "One Y lies 0.32 Å from an 8-fold site of Hf, with 8 O at 2.18 to 2.69 Å and 1 H at 2.27 Å. One H lies between the sites, with 1 Si at 1.50 Å. Those two atoms are 2.27 Å apart. Of the host's other atoms, these have drawn together: Si–Si from 3.61 to 2.29 Å, Si–Hf from 3.61 to 2.98 Å and Si–Si from 3.61 to 2.41 Å. Of the host's other atoms, these have drawn apart: O–Si from 1.62 to 2.51 Å and Si–O from 1.62 to 2.65 Å.", "energy_eV": {"HSE06": 11896.052}, "of_which_Kumagai_Oba_correction_eV": 4.461}], "search": {"charges_tried": [-6, -5, -4, -3, -2, -1, 0, 1, 2], "r2SCAN_relaxations_in_the_small_cell": 619, "r2SCAN_relaxations_in_the_main_cell": 42, "HSE06_relaxations": 20}, "host_crystal": {"lattice": "relaxed in r²SCAN", "primitive_cell_Å": ["3.2908 3.2908 2.9857", "-3.2908 -3.2908 2.9857", "3.2908 -3.2908 -2.9857"], "atoms_Å": ["Hf 0.0000 -1.6454 0.7464", "Hf 3.2908 -1.6454 2.2393", "Si 3.2908 -1.6454 -0.7464", "Si 0.0000 -1.6454 3.7321", "O 3.2908 -2.8605 -1.8219", "O 0.0000 -0.4302 4.8076", "O 1.2151 -1.6454 2.6566", "O 2.0756 -1.6454 0.3291", "O 0.0000 -3.7210 1.1637", "O 3.2908 0.4302 1.8219", "O -1.2151 -1.6454 2.6566", "O 4.5059 -1.6454 0.3291"], "static_permittivity_in_r2SCAN_xx_yy_zz": [11.6, 11.6, 11.6], "supercells": {"small": {"atoms": 96, "nearest_image_Å": 11.1}, "main": {"atoms": 180, "nearest_image_Å": 13.7, "matrix": [[3, 1, 1], [-1, 0, 2], [-2, -3, -2]], "k_point": [0.23, -0.23, 0.25]}, "large": {"atoms": 360, "nearest_image_Å": 15.9}}}, "notes_on_the_results": {"notes_with_values_in_HSE06_unless_they_name_another_method": ["Y_Hf–H_i(-4) has a state in which atoms of the host have left their sites to take the further electrons, which isn't counted. It would lie under the more positive charges for a Fermi level above 7.14 eV.", "As the cell gives it, Y_Hf would also take the charge -3 within 0.3 eV of the conduction band. That isn't counted, as those electrons may be the host's own, and so may those of any level as near to that band.", "Y_Hf(-3) has a state in which atoms of the host have left their sites to take the further electrons, which isn't counted. It would lie under the more positive charges for a Fermi level above 7.15 eV.", "H_i(-3) has a state in which atoms of the host have left their sites to take the further electrons, which isn't counted. It would lie under the more positive charges for a Fermi level above 6.92 eV."]}, "run_times": ["search of many r²SCAN relaxations, four at a time, in the small cell, 12 runs (96 to 97 atoms): 1,328 to 4,850 s each on 16 vCPUs (AMD EPYC).", "r²SCAN relaxation, in the main cell, 43 runs: 76 to 1,075 s each on 8 vCPUs (AMD EPYC, Intel Xeon).", "HSE06 band edges, in the primitive cell (12 atoms): 20 s on 32 vCPUs (AMD EPYC).", "r²SCAN band edges, in the primitive cell, 2 runs (12 atoms): 6 to 15 s each on 32 vCPUs (AMD EPYC).", "HSE06 relaxation, in the main cell, 21 runs: 7 to 40 s each on one H100.", "r²SCAN relaxation, in the large cell, 4 runs: 5 to 9 s each on one H100.", "PBE0 relaxation, in the main cell, 5 runs: 7 to 22 s each on one H100.", "PBE0 band edges, in the primitive cell (12 atoms): 15 s on 32 vCPUs (AMD EPYC)."]}